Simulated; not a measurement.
{"formula": "BaIn2O4", "space_group": "P2_1/c", "property": "relaxed structure and ground state", "method": {"name": "r²SCAN+rVV10", "program": "dft", "in_general": "The crystal is relaxed with density functional theory in a plane-wave PAW code, using r²SCAN+rVV10, with spin. That is r²SCAN, a meta-GGA functional, with the nonlocal rVV10 term for dispersion forces. DFT starts from a learned potential's guess (PET-MAD or PET-OMat) where that lies near the starting structure, and from the starting structure too where the guess goes far. A few collinear magnetic orders are tried wherever a moment survives, and the relaxation keeps the starting symmetry unless such an order lowers it. All this is at 0 K, for perfectly ordered crystals, without zero-point energy, spin–orbit coupling or a Hubbard U."}, "structure": {"cell": {"a": 10.377, "b": 5.828, "c": 14.414, "beta": 109.94}, "sites": [["Ba", "4e", 0.0806, 0.2432, 0.438], ["Ba", "4e", 0.2466, 0.7439, 0.3087], ["In", "4e", 0.0822, 0.2434, 0.1863], ["In", "4e", 0.2725, 0.7486, 0.5695], ["In", "4e", 0.3785, 0.2449, 0.6921], ["In", "4e", 0.4448, 0.2457, 0.4452], ["O", "4e", 0.0091, 0.0169, 0.2676], ["O", "4e", 0.0913, 0.6945, 0.446], ["O", "4e", 0.1882, 0.0406, 0.6148], ["O", "4e", 0.2152, 0.5062, 0.6538], ["O", "4e", 0.2821, 0.2021, 0.8165], ["O", "4e", 0.3664, 0.5747, 0.9798], ["O", "4e", 0.4197, 0.0535, 0.0653], ["O", "4e", 0.4626, 0.5967, 0.1908]], "relaxed_in": "r²SCAN+rVV10", "starting_structure": "a calculated one from the Materials Project", "before_relaxation": {"space_group": "P2_1/c", "cell": {"a": 10.577, "b": 5.93, "c": 14.674, "beta": 109.97}, "sites": [["Ba", "4e", 0.0797, 0.2437, 0.4388], ["Ba", "4e", 0.2447, 0.7424, 0.3093], ["In", "4e", 0.0822, 0.2426, 0.1863], ["In", "4e", 0.2733, 0.7492, 0.5704], ["In", "4e", 0.3788, 0.2457, 0.6939], ["In", "4e", 0.4443, 0.2461, 0.4468], ["O", "4e", 0.0093, 0.0172, 0.2682], ["O", "4e", 0.0907, 0.6934, 0.4469], ["O", "4e", 0.1883, 0.0432, 0.6146], ["O", "4e", 0.2167, 0.5073, 0.6556], ["O", "4e", 0.2835, 0.2016, 0.8177], ["O", "4e", 0.3674, 0.5788, 0.9798], ["O", "4e", 0.4186, 0.0523, 0.0652], ["O", "4e", 0.4602, 0.5962, 0.1917]]}}, "values": {"volume_Å3_per_atom": 14.63, "density_g_per_cm3": 6.99, "formation_energy_eV_per_atom": -2.219, "cohesive_energy_eV_per_atom": 4.92, "band_gap_eV": 1.85, "least_direct_gap_eV": 1.85, "magnetic_order": "none"}, "notes_on_the_results": {"notes": ["Relaxed BaIn₂O₄: space group P2_1/c, 56 atoms in the primitive cell, 14.63 Å³ per atom, 6.99 g/cm³", "Neighbours: Ba1 has 11 O at 2.63 to 3.37 Å [1 more O at 3.57 Å]. Ba2 has 10 O at 2.58 to 3.50 Å and 4 In (1 at 3.44, 2 at 3.53 and 1 at 3.55 Å) [1 more O at 3.65 Å]. In1 has 6 O at 2.07 to 2.30 Å [InO₆ octahedron, uneven bonds, angles 79 to 97°]. In2 has 6 O at 2.08 to 2.35 Å [InO₆ octahedron, uneven bonds, angles 78 to 105°]. In3 has 6 O at 2.13 to 2.35 Å. In4 has 6 O (5 at 2.06 to 2.32 and 1 at 2.61 Å). O1 has 2 In at 2.07 and 2.08 Å (165° apart) and 4 Ba (3 at 2.66 to 2.83 and 1 at 3.21 Å). O2 has 2 In at 2.13 and 2.15 Å (163° apart) and 4 Ba at 2.63 to 3.20 Å. O3 and O4 have 3 In at 2.08 to 2.25 Å and 3 Ba (1 at 2.59 to 2.68 and 2 at 3.11 to 3.32 Å). O5 has 3 In (1 at 2.06, 1 at 2.30 and 1 at 2.35 Å) and 3 Ba (1 at 2.62, 1 at 3.17 and 1 at 3.25 Å). O6 has 3 In (2 at 2.13 and 1 at 2.16 Å) and 2 Ba at 2.58 and 3.37 Å. O7 has 4 In at 2.18 to 2.35 Å and 2 Ba at 3.50 and 3.57 Å. O8 has 4 In (3 at 2.13 to 2.33 and 1 at 2.61 Å) and 1 Ba at 3.35 Å. The shortest In–In distance is 3.01 Å and Ba–Ba 3.99 Å.", "Formation energy: −2.219 eV per atom, from bcc Ba (space group Im-3m), fcc In (space group Fm-3m) and O₂ molecules.", "Magnetism: no moments survive from a start with parallel spins.", "Band gap (r²SCAN+rVV10): 1.85 eV, direct, at Γ."]}, "run_times": {"this_calculation": ["The learned potential PET-MAD, first guess at the structure, which DFT may not use (56 atoms): 16 s on 4 vCPUs (Intel Xeon).", "r²SCAN+rVV10 single point, 2 runs (56 atoms): 40 s (12 k-points, spin-polarised) and 66 s (48 k-points) on 16 vCPUs (Intel Xeon).", "r²SCAN+rVV10 relaxation (56 atoms, 12 k-points, 5 steps): 34 s on 16 vCPUs (AMD EPYC).", "r²SCAN+rVV10 single point with band energies, 2 runs (56 atoms, 12 k-points): 15 s (bands at 11 k-points) and 36 s (bands at 47 k-points) on 16 vCPUs (AMD EPYC).", "Together these used 52 vCPU-minutes."]}}